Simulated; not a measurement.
{"formula": "BaSr2Te3", "space_group": "P-3m1", "property": "phonon spectrum", "method": {"name": "harmonic phonons by finite displacements in r²SCAN+rVV10", "program": "The DFT code for the forces and phonopy 4.13 for the interpolation, with our own scripts for the force constants and sums", "known_error": "In our tests of r²SCAN on insulators without moments, the highest optical frequency at Γ, without any longitudinal shift, was typically 1.3% from the measured one (91 crystals) and the entropy at 298 K 1.2% (62), with nine in ten within about 6 and 4%, but one soft polar mode was 30% too low."}, "notes": ["The force constants are from frozen waves at 4 distinct wavevectors, on a superlattice that is at least 9 Å across.", "The LO–TO splitting is from Born charges and ε∞ found by perturbation theory with r²SCAN.", "The optical frequencies at Γ are without the shift of the longitudinal modes.", "On a superlattice under 10 Å across the displacements may be off by 5% or more, since it has few of the long waves on which they rest.", "The sums over the modes are given whether or not the crystal survives to each temperature, and leave out anharmonicity and thermal expansion.", "An instability between the calculated wavevectors could be missed, as could a weak one to a uniform strain.", "The Debye temperature is that of a Debye spectrum with the same mean frequency, and can lie far from the usual one, which rests on the sound waves.", "The dispersion's lines are in the reciprocal axes of the conventional cell, and run from Γ up to the wave that doubles the primitive cell. A point with * is interpolated, which is least sure for the lowest branches, and can make a real mode imaginary. At ζ = 0 the longitudinal modes have their shift for that direction. On a superlattice under 10 Å across, a low mode with * can be off by half or more, as one was in our test of HfVGe.", "The values leave out spin–orbit coupling.", "The remaining notes are on the crystal's structure and ground state.", "The gap in r²SCAN+rVV10 is typically 20 to 30% too narrow, by our tests.", "With spin–orbit coupling a gap in r²SCAN+rVV10 is usually too narrow, so it needn't be nearer the real one than the gap without."], "structure": {"cell": {"a": 4.794, "c": 11.76}, "sites": [["Ba", "1a", 0, 0, 0], ["Sr", "2d", "1/3", "2/3", 0.3389], ["Te", "1b", 0, 0, 0.5], ["Te", "2d", "1/3", "2/3", 0.8218]], "relaxed_in": "r²SCAN+rVV10", "starting_structure": "a calculated one from the Open Quantum Materials Database"}, "values": {"has_imaginary_modes": false, "highest_frequency_cm-1": 160, "optical_frequencies_at_gamma_cm-1": [61, 61, 66, 66, 84, 88, 96, 96, 108, 108, 112, 116, 116, 142, 153], "highest_longitudinal_frequency_at_gamma_cm-1": 160, "frequencies_at_zone_boundary_cm-1": {"A": [33, 33, 35, 35, 45, 48, 85, 85, 86, 86, 106, 109, 109, 116, 116, 134, 155, 159], "M": [46, 47, 68, 70, 72, 79, 83, 86, 88, 97, 106, 107, 112, 115, 118, 123, 127, 138], "L": [51, 57, 58, 65, 73, 81, 86, 86, 87, 89, 106, 110, 115, 116, 117, 121, 124, 141]}, "dispersion_cm-1": {"(ζ, 0, 0)": {"ζ = 0": [0, 0, 0, 61, 62, 65, 65, 84, 88, 96, 98, 108, 108, 112, 116, 142, 153, 159], "ζ = 1/8*": [23, 24, 36, 55, 56, 66, 73, 89, 92, 93, 96, 109, 111, 114, 117, 136, 147, 157], "ζ = 1/4*": [43, 45, 51, 55, 59, 68, 83, 85, 92, 97, 105, 108, 110, 118, 122, 124, 132, 150], "ζ = 3/8*": [47, 50, 59, 65, 66, 78, 81, 92, 92, 98, 99, 108, 113, 115, 119, 122, 127, 142], "ζ = 1/2": [46, 47, 68, 70, 72, 79, 83, 86, 88, 97, 106, 107, 112, 115, 118, 123, 127, 138]}, "(ζ, ζ, 0)": {"ζ = 0": [0, 0, 0, 61, 62, 65, 65, 84, 88, 96, 98, 108, 108, 112, 116, 142, 153, 159], "ζ = 1/6*": [42, 52, 53, 60, 70, 73, 75, 85, 87, 98, 106, 106, 115, 119, 120, 126, 128, 146], "ζ = 1/4*": [55, 59, 60, 71, 74, 79, 79, 84, 86, 96, 104, 109, 115, 117, 121, 122, 127, 131], "ζ = 1/3*": [58, 65, 65, 70, 70, 70, 91, 91, 91, 98, 103, 103, 113, 113, 123, 123, 126, 126], "ζ = 1/2": [46, 47, 68, 70, 72, 79, 83, 86, 88, 97, 106, 107, 112, 115, 118, 123, 127, 138]}, "(0, 0, ζ)": {"ζ = 0": [0, 0, 0, 61, 61, 65, 65, 84, 88, 96, 96, 108, 108, 116, 116, 139, 153, 160], "ζ = 1/8*": [9, 9, 12, 56, 56, 70, 70, 77, 94, 95, 95, 108, 108, 116, 116, 138, 154, 160], "ζ = 1/4*": [17, 17, 24, 49, 49, 68, 76, 76, 93, 93, 100, 109, 109, 116, 116, 137, 154, 160], "ζ = 3/8*": [26, 26, 35, 42, 42, 57, 81, 81, 90, 90, 105, 109, 109, 116, 116, 135, 155, 159], "ζ = 1/2": [33, 33, 35, 35, 45, 48, 85, 85, 86, 86, 106, 109, 109, 116, 116, 134, 155, 159]}}, "density_of_states": {"bin_width_cm-1": 10, "percent_of_modes": [0, 0, 1, 2, 5, 8, 10, 9, 10, 10, 10, 14, 12, 4, 3, 1]}, "mean_frequency_cm-1": 92, "mean_frequency_by_element_cm-1": {"Ba": 85, "Sr": 104, "Te": 87}, "debye_temperature_of_the_mean_frequency_K": 177, "widest_gap_cm-1": 0, "zero_point_energy_meV_per_atom": 17.2, "vibrational_free_energy_meV_per_atom": {"50 K": 16, "100 K": 8, "200 K": -23, "298 K": -66, "600 K": -242, "1000 K": -536}, "vibrational_entropy_J_per_K_mol_atoms": {"50 K": 8.5, "100 K": 21.2, "200 K": 37.1, "298 K": 46.7, "600 K": 64.0, "1000 K": 76.7}, "isochoric_heat_capacity_J_per_K_mol_atoms": {"50 K": 14.4, "100 K": 21.4, "200 K": 24.0, "298 K": 24.5, "600 K": 24.8, "1000 K": 24.9}, "isochoric_specific_heat_at_298_K_J_per_g_K": 0.211, "mean_on_site_force_constant_N_per_m": {"Ba": 65, "Sr": 61, "Te": 62}, "rms_displacement_along_one_axis_at_298_K_Å": {"Ba": 0.108, "Sr": 0.109, "Te": 0.107}, "rms_displacement_along_one_axis_at_0_K_Å": {"Ba": 0.041, "Sr": 0.046, "Te": 0.041}, "rms_displacement_by_axis_at_298_K_Å": {"Ba": {"c": 0.11, "perpendicular to c": 0.106}, "Sr": {"c": 0.11, "perpendicular to c": 0.109}, "Te": {"c": 0.107, "perpendicular to c": 0.106}}}, "ground_state": {"method": "r²SCAN+rVV10", "program": "dft", "energy_above_hull_meV_per_atom": 6, "magnetic_order": "none"}, "notes_on_the_results": {"notes": ["The zone's boundary is listed only where a wave doubles the cell. The softest mode there has 49% of its kinetic energy on Te, 40% on Ba and 11% on Sr, and moves the atoms mostly perpendicular to c. Ba moves furthest.", "The spectrum has no gap wider than 6 cm⁻¹."]}, "run_times": {"this_property": ["r²SCAN+rVV10 single point (6 atoms, 192 k-points): 14 s on 4 vCPUs (AMD EPYC).", "r²SCAN+rVV10 single point, 25 runs: from 11 s (6 atoms, 192 k-points) to 24 s (12 atoms, 96 k-points) on 16 vCPUs (AMD EPYC), summing to 7.2 min.", "r²SCAN DFPT permittivity and Born charges with their ground state (6 atoms, 72 k-points, further k-points of its own for the field's response): 19 s on 4 vCPUs (AMD EPYC).", "phonopy, phonon spectrum and thermal properties from given force constants (6 atoms): 2 s on 4 vCPUs (AMD EPYC).", "phonopy, phonon density of states from given force constants (6 atoms): 2 s on 4 vCPUs (AMD EPYC).", "phonopy, phonon dispersion from given force constants (6 atoms): 1 s on 4 vCPUs (AMD EPYC).", "Together these used 2.0 vCPU-hours."]}}